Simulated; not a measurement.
{"formula": "Cu3PO4", "space_group": "P-3m1", "property": "electronic permittivity and Born charges", "method": {"name": "HSE06 perturbation theory, with the ions held, on the structure from r²SCAN", "program": "dft", "known_error": "In our tests of HSE06 on 19 crystals without moments, the electronic permittivity was typically 2% from the measured one, and at worst 35% too low."}, "notes": ["The indices and the reflectance, at normal incidence, hold well below the gap and above the vibrations, and the polarisability is by Clausius and Mossotti's relation. A single permittivity is a mean over directions, and the single index and the reflectance follow from the mean electronic permittivity. The principal indices are listed lowest first, and the birefringence is their spread.", "Tensors have x along a and y in the plane of a and b, and a Born tensor is that of the atom at its site's listed position, with a row for each direction of the field. An element's sites are numbered in the structure's order.", "The structure's stability wasn't tested in HSE06.", "The remaining notes are on the crystal's structure and ground state.", "r²SCAN binds monovalent Cu in oxides too weakly against divalent Cu and the metal, by about 0.1 eV for each Cu atom in our test against measurement. So it makes Cu₂O unstable against CuO and Cu, though the real one is stable.", "r²SCAN puts Cu's and Ag's filled d levels too high, so such a compound's gap is typically 0.8 to 1.5 eV too narrow, and can close."], "caution": "Some of these results are doubtful; see the notes after them.", "structure": {"cell": {"a": 6.308, "c": 5.272}, "sites": [["Cu", "6i", 0.1332, 0.8668, 0.2343], ["P", "2d", "1/3", "2/3", 0.8076], ["O", "2d", "1/3", "2/3", 0.0991], ["O", "6i", 0.2018, 0.7982, 0.6999]], "relaxed_in": "r²SCAN", "starting_structure": "a calculated one from the Open Quantum Materials Database"}, "values": {"electronic_permittivity": 3.94, "refractive_index": 1.98, "principal_refractive_indices": [1.973, 1.99, 1.99], "birefringence": 0.018, "reflectance_below_the_gap": 0.109, "electronic_polarisability_Å3_per_formula_unit": 10.7, "electronic_permittivity_tensor": [[3.96, 0, 0], [0, 3.96, 0], [0, 0, 3.89]], "born_charges_e": [{"site": "Cu", "mean": 1.18, "tensor": [[1.15, 0.08, 0.02], [0.08, 1.24, -0.01], [-0.04, 0.02, 1.14]]}, {"site": "P", "mean": 3.81, "tensor": [[4.4, 0, 0], [0, 4.4, 0], [0, 0, 2.64]]}, {"site": "O1", "mean": -1.84, "tensor": [[-1.84, 0, 0], [0, -1.84, 0], [0, 0, -1.82]]}, {"site": "O2", "mean": -1.83, "tensor": [[-2.54, 0.86, -0.43], [0.86, -1.55, 0.25], [-0.09, 0.05, -1.41]]}]}, "ground_state": {"method": "r²SCAN", "program": "dft", "energy_above_hull_meV_per_atom": 98, "magnetic_order": "none"}, "notes_on_the_results": {"notes": ["Where the gap without exact exchange is narrow or closed, as it is here, HSE06's electronic permittivity can be far off."]}, "run_times": {"this_property": ["HSE06 single point (16 atoms, 48 k-points): 19 s on 16 vCPUs (AMD EPYC).", "HSE06 DFPT permittivity and Born charges with their ground state (16 atoms, 48 k-points): 9.3 min on 16 vCPUs (AMD EPYC).", "Together these used 2.6 vCPU-hours."]}}